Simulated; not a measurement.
{"formula": "GaAlSbAs", "space_group": "R3m", "property": "Seebeck coefficient against doping and temperature", "of": {"carriers": "electrons"}, "method": {"name": "Boltzmann equation at a constant relaxation time, on r²SCAN's bands with spin–orbit coupling and without rVV10", "program": "The DFT code and BoltzTraP2 26.3.1", "known_error": "In our tests on six undoped semimetals at 300 K, it had the wrong sign in four, and missed the measured coefficients by 9 to 177 μV/K. In later tests with the DFT code on ScAs and WSi₂, whose bands overlap by over 1 eV, it had the right signs, and missed their small coefficients by up to 7 μV/K. In our tests on 18 doped crystals with gaps under 1 eV in r²SCAN, it missed 76 measured coefficients by 24 μV/K in the median, and nine in ten by under 100."}, "notes": ["BoltzTraP2 interpolated the bands from 245 k-points that symmetry leaves distinct, and misses further points near the edges by about 1 meV.", "The undoped values hang on the gap, and the coefficient above all on the assumption that electrons and holes have the same relaxation time.", "Each mass is that of one parabolic band with as many electrons and the same conductivity or Seebeck coefficient. Those are of the electrons alone, and count the undoped crystal's own among them.", "The values without an axis are for grains of all orientations side by side.", "While one sign of carrier conducts, the coefficient depends on how the relaxation time changes with energy, and not on its length. The second set of values has scattering in proportion to the density of states, which in doped crystals missed measurements by more, nearly always falling short, and sometimes had the wrong sign.", "Doping only moves the Fermi level in the static crystal's bands, which is crude at 10²¹ per cm³. Phonon drag and polarons are left out, and whether the crystal can be so doped or so heated isn't calculated."], "caution": "Some of these results are doubtful; see the notes after them.", "structure": {"cell": {"a": 4.178, "c": 20.489}, "sites": [["Ga", "3a", 0, 0, 0], ["Al", "3a", 0, 0, 0.4901], ["Sb", "3a", 0, 0, 0.8712], ["As", "3a", 0, 0, 0.3704]], "relaxed_in": "r²SCAN+rVV10", "starting_structure": "a calculated one from the Alexandria database"}, "values": {"net_doping_per_cm3": [1e+18, 1e+19, 1e+20, 1e+21], "seebeck_coefficient_microvolt_per_K": {"300 K": [-49, -104, -27, null], "600 K": [-42, -84, -56, null], "900 K": [-41, -67, -85, null]}, "seebeck_coefficient_with_scattering_by_density_of_states_microvolt_per_K": {"300 K": [-124, -102, 1, null], "600 K": [-116, -100, -3, null], "900 K": [-98, -89, -13, null]}, "seebeck_coefficient_by_axis_microvolt_per_K": {"a": {"300 K": [-55, -107, -29, null], "600 K": [-39, -87, -60, null], "900 K": [-40, -69, -90, null]}, "c": {"300 K": [-33, -94, -12, null], "600 K": [-50, -77, -26, null], "900 K": [-45, -60, -48, null]}}, "conductivity_over_relaxation_time_1e18_per_ohm_m_s": {"300 K": [0.84, 1.9, 14, null], "600 K": [2.3, 2.9, 14, null], "900 K": [4.1, 4.5, 14, null]}, "conductivity_over_relaxation_time_by_axis_1e18_per_ohm_m_s": {"a": {"300 K": [0.93, 2.1, 18, null], "600 K": [2.8, 3.4, 18, null], "900 K": [5.0, 5.5, 18, null]}, "c": {"300 K": [0.66, 1.3, 6.0, null], "600 K": [1.5, 1.9, 5.8, null], "900 K": [2.3, 2.5, 5.6, null]}}, "undoped_seebeck_coefficient_microvolt_per_K": {"300 K": -23, "600 K": -35, "900 K": -38}, "undoped_seebeck_coefficient_with_scattering_by_density_of_states_microvolt_per_K": {"300 K": -112, "600 K": -117, "900 K": -99}, "undoped_seebeck_coefficient_by_axis_microvolt_per_K": {"a": {"300 K": -27, "600 K": -32, "900 K": -36}, "c": {"300 K": -10, "600 K": -46, "900 K": -43}}, "undoped_conductivity_over_relaxation_time_1e18_per_ohm_m_s": {"300 K": 0.82, "600 K": 2.3, "900 K": 4.1}, "undoped_conductivity_over_relaxation_time_by_axis_1e18_per_ohm_m_s": {"a": {"300 K": 0.9, "600 K": 2.7, "900 K": 5.0}, "c": {"300 K": 0.65, "600 K": 1.5, "900 K": 2.3}}, "undoped_carriers_of_each_sign_per_cm3": {"300 K": 2.9e+18, "600 K": 9.1e+18, "900 K": 1.8e+19}, "fermi_level_above_the_conduction_band_bottom_eV": {"300 K": [-0.01, 0.05, 0.37, null], "600 K": [0.02, 0.06, 0.36, null], "900 K": [0.05, 0.08, 0.34, null]}, "conductivity_mass_in_electron_masses": {"300 K": [0.18, 0.16, 0.2, null], "600 K": [0.16, 0.16, 0.2, null], "900 K": [0.17, 0.17, 0.21, null]}, "seebeck_mass_in_electron_masses": {"300 K": [0.26, 0.21, 0.19, null], "600 K": [0.18, 0.17, 0.2, null], "900 K": [0.17, 0.17, 0.22, null]}, "highest_power_factor_over_relaxation_time_1e10_W_per_m_K2_s": {"300 K": 2.0, "600 K": 5.7, "900 K": 13}, "doping_at_that_power_factor_per_cm3": {"300 K": 1e+19, "600 K": 2e+20, "900 K": 2e+20}, "seebeck_coefficient_at_that_power_factor_microvolt_per_K": {"300 K": -101, "600 K": -49, "900 K": -74}, "gap_of_these_bands_eV": 0.02}, "ground_state": {"method": "r²SCAN+rVV10", "program": "dft", "energy_above_hull_meV_per_atom": 104, "magnetic_order": "none"}, "notes_on_the_results": {"notes": ["The undoped crystal's own electrons and holes change the coefficient by 10 μV/K or more up to 10¹⁹ per cm³ at 300 K, up to 10¹⁹ at 600 K and up to 10¹⁹ at 900 K, and the second set's often at heavier doping and lower temperature too. Those values hang on the gap, and on giving electrons and holes the same relaxation time. r²SCAN usually makes a gap too narrow. HSE06 gives these bands a gap of 0.04 eV.", "Its coefficient falls faster with doping than any band allows, so the sums have failed.", "The bands have a gap of 0.02 eV, against a gap or overlap of under 0.05 eV without spin–orbit coupling. A narrow gap or an overlap can change much with the method, and these results with it.", "Within 0.3 eV of their bottom, the conduction bands have minima at Γ (one valley).", "If the real crystal has a gap, even HSE06 may leave it too narrow or closed, since the structure was relaxed without one, which can move the bonds that set it.", "A null Seebeck coefficient at one doping is where the Fermi level would lie over 0.5 eV beyond the gap, which wasn't calculated.", "The highest power factor is sought among the dopings of 10¹⁷ to 10²¹ per cm³ that give the coefficient the carriers' own sign, and leave the Fermi level within 0.5 eV of the gap. At 600 and 900 K it is still rising at one of those limits. At 600 and 900 K its coefficient is under 100 μV/K in size, so the carriers' own conduction of heat would leave a poor thermoelectric.", "The remaining notes are on the crystal's structure and ground state.", "The ground state's bands, in r²SCAN+rVV10, touch or overlap only slightly, and that functional can close a real gap."]}, "run_times": {"this_property": ["r²SCAN single point, 2 runs (4 atoms): 4 s (108 k-points) and 20 s (2,048 k-points) on 4 vCPUs (Intel Xeon).", "r²SCAN single point with band energies, 2 runs (4 atoms, 500 k-points): 5 s (bands at 3 k-points) and 11 s (bands at 213 k-points) on 4 vCPUs (Intel Xeon 6975P-C).", "r²SCAN single point with band energies (4 atoms, 500 k-points, bands at 663 k-points): 7 s on 16 vCPUs (AMD EPYC).", "r²SCAN+SOC single point with band energies, 4 runs (4 atoms, 500 k-points): from 5 s (bands at 34 k-points) to 26 s (bands at 88 k-points) on 16 vCPUs, summing to 48 s.", "BoltzTraP2, band interpolation and Boltzmann transport (4 atoms, 8 bands, 245 irreducible k-points): 23 s on 4 vCPUs (AMD EPYC).", "BoltzTraP2, band interpolation and search for valleys (4 atoms, 8 bands, 245 irreducible k-points): 23 s on 4 vCPUs (AMD EPYC).", "Together these used 20 vCPU-minutes."]}}